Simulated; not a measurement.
{"formula": "Pd2Ag3", "space_group": "P4/mmm", "property": "electric field gradients and quadrupole couplings", "method": {"name": "r²SCAN", "program": "our DFT code", "known_error": "In our tests on 74 crystals, 83 quadrupole couplings of various elements lay typically 10% from the measured ones, and within 25% four times in five, though small ones can be far off."}, "notes": ["The gradients are for atoms at rest. Vzz is the tensor's principal value of largest size. A coupling is the size of eQVzz/h, for the isotope's tabulated quadrupole moment Q (Stone, IAEA, INDC(NDS)-0833, 2021). A site's number counts its element's sites in the structure's order."], "caution": "Some of these results are doubtful; see the notes after them.", "values": {"sites": {"Pd1": {"Vzz_1e21_V_per_m2": 0.77, "asymmetry": 0.0, "Vzz_axis": "along c", "isotope": "105Pd", "quadrupole_coupling_size_MHz": 12.2, "highest_NQR_line_MHz": 3.67}, "Pd2": {"Vzz_1e21_V_per_m2": 0.29, "asymmetry": 0.0, "Vzz_axis": "along c", "isotope": "105Pd", "quadrupole_coupling_size_MHz": 4.61, "highest_NQR_line_MHz": 1.38}, "Ag1": {"Vzz_1e21_V_per_m2": -2.43, "asymmetry": 0.0}, "Ag2": {"Vzz_1e21_V_per_m2": -0.01}, "Ag3": {"Vzz_1e21_V_per_m2": 1.19, "asymmetry": 0.0}, "Ag4": {"Vzz_1e21_V_per_m2": 0.06, "asymmetry": 0.0}}}, "structure": {"cell": {"a": 3.199, "c": 15.99}, "sites": [["Pd", "2g", 0, 0, 0.2035], ["Pd", "2g", 0, 0, 0.4012], ["Ag", "1a", 0, 0, 0], ["Ag", "1d", 0.5, 0.5, 0.5], ["Ag", "2h", 0.5, 0.5, 0.1052], ["Ag", "2h", 0.5, 0.5, 0.3029]], "relaxed_in": "r²SCAN", "starting_structure": "a guess, made by putting other elements into another crystal's structure, and relaxing or resizing it with learned potentials"}, "ground_state": {"method": "r²SCAN", "program": "our DFT code", "energy_above_hull_meV_per_atom": 39, "magnetic_order": "none"}, "notes_on_the_results": {"notes": ["By Löwdin's projections, Pd1's d orbitals hold 9.56 electrons, and dxy + dx²−y² − (dxz + dyz)/2 − dz² is 0.00, with z along the axis of Vzz; Pd2's d orbitals hold 9.55 electrons, and dxy + dx²−y² − (dxz + dyz)/2 − dz² is 0.00, with z along the axis of Vzz. These counts move charge from anions to cations, so they compare only between sites with like neighbours, and to about 0.03 electron. A positive imbalance makes Vzz more positive, but uneven p orbitals, which aren't counted, often outweigh it.", "The gradient at Pd1 and Pd2 is what is left of large parts that cancel. In our repeats of gradients over 0.3 × 10²¹ V/m² that passed our other checks, our DFT code's and VASP's sizes differed by over a quarter at 3 of 36 sites of Pd and 12 of 55 of Pt.", "At Ag1, Ag2, Ag3 and Ag4, a coarser mesh of k-points may change the gradient by up to a quarter, or by 0.04 × 10²¹ V/m² where it is small.", "At Ag2 the asymmetry comes out as 0.00. Only Vzz is given as a value, and it shows only that the gradient is near zero, since in a metal so small a one may be mostly the k-mesh's noise."]}, "run_times": {"this_property": ["Our DFT code, r²SCAN single point with electric field gradients (10 atoms, 2,592 k-points): 17 s on 16 vCPUs (AMD EPYC).", "Our DFT code, r²SCAN single point with electric field gradients (10 atoms, 1,176 k-points): 29 s on 4 vCPUs (AMD EPYC).", "Our DFT code, r²SCAN single point (10 atoms, 512 k-points): 28 s on 4 vCPUs (AMD EPYC).", "Together these used 8.3 vCPU-minutes."]}}